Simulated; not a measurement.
{"formula": "Tl3MgNi2F9", "space_group": "P-3m1", "property": "magnetic ordering temperature, exchange couplings and magnons", "method": {"name": "r²SCAN+U (U = 2.4 eV on Ni) fit to collinear orders' energies, with a classical Monte Carlo", "program": "The DFT code and UppASD 6.0.2", "known_error": "On oxides and fluorides with a U it was mostly too low, and came within a quarter of the measured ordering temperature for 7 of 9 in our first test but only 1 of 11 in a second, where it gave 0.1 to 2 times the measured one, and it was far too high for a ferromagnetic iodide."}, "notes": ["The couplings are from the energies of collinear orders, with the relaxed crystal held. 13 runs were made, in cells of up to 30 atoms. The k-meshes have 24 to 64 points.", "The magnons are from linear spin-wave theory without anisotropy.", "The Curie–Weiss temperature is much rougher than an ordering temperature, and can have the wrong sign where couplings compete.", "A coupling's neighbours are the number of such pairs that an atom of its first site has, on average.", "With the same couplings, quantum spins S would have mean-field and Curie–Weiss temperatures (S + 1)/S times as large as these classical ones.", "With a U the couplings and magnons may still be too strong. Classical spins order too low, which can hide that in the temperature.", "The values leave out spin–orbit coupling.", "The remaining notes are on the crystal's structure and ground state.", "In our tests on five chlorides and bromides, the gap in r²SCAN with a U was up to 1.5 eV too narrow. We have tested no fluoride, whose gap may be several eV too narrow.", "r²SCAN+U can choose the wrong magnetic order, or give one to a crystal that really has none."], "structure": {"cell": {"a": 5.778, "c": 7.078}, "sites": [["Tl", "1a", 0, 0, 0], ["Tl", "2d", "1/3", "2/3", 0.3303], ["Mg", "1b", 0, 0, 0.5], ["Ni", "2d", "1/3", "2/3", 0.8311], ["F", "3e", 0.5, 0, 0], ["F", "6i", 0.1659, 0.8341, 0.6655]], "relaxed_in": "r²SCAN+U (U = 2.4 eV on Ni)", "starting_structure": "a calculated one from the Alexandria database"}, "values": {"neel_temperature_K": 49, "mean_field_temperature_K": 110, "curie_weiss_temperature_K": -116, "model_keeps_the_order": true, "magnon_bandwidth_meV": 28, "fastest_magnon_speed_km_per_s": 10, "slowest_magnon_speed_km_per_s": 3.0, "mean_spins_with_what_they_induce_μB": {"Ni": 2.0}, "chief_couplings": [{"pair": "Ni–Ni", "distance_Å": 4.1, "neighbours": 3, "spins": "opposed", "J_meV": -9.7}, {"pair": "Ni–Ni", "distance_Å": 5.75, "neighbours": 3, "spins": "opposed", "J_meV": -0.09}, {"pair": "Ni–Ni", "distance_Å": 5.78, "neighbours": 6, "spins": "parallel", "J_meV": -0.12}, {"pair": "Ni–Ni", "distance_Å": 7.08, "neighbours": 5, "spins": "60% opposed", "J_meV": 0.0}, {"pair": "Ni–Ni", "distance_Å": 8.15, "neighbours": 3, "spins": "opposed", "J_meV": 0.0}]}, "ground_state": {"method": "r²SCAN+U", "program": "dft", "energy_above_hull_meV_per_atom": 2, "magnetic_order": "antiferromagnetic"}, "notes_on_the_results": {"notes": ["They are fitted to E = −Σ J e·e over pairs of unit vectors, so a positive J favours parallel spins. There are 6 couplings, out to 8.2 Å, which take in those of longer bonds. The fit misses the energies by 0.00 meV per spin, where those energies span 29 meV per spin.", "All of one atom's couplings add up to: Ni +28.6 meV. In such a sum each counts as positive where it favours this order. In the model, parallel spins lie 29 meV per spin above this order, with the structure held.", "In the model this order is stable against every small turn, so no spiral, canting or other order lies lower."]}, "run_times": {"this_property": ["r²SCAN+U single point, 6 runs (spin-polarised): from 14 s (15 atoms, 4×4×4 k-mesh) to 45 s (30 atoms, 36 k-points) on 4 vCPUs (Intel Xeon), summing to 3.6 min.", "r²SCAN+U single point, 7 runs (30 atoms, 24 k-points, spin-polarised): 9 to 24 s each on 16 vCPUs (Intel Xeon), summing to 94 s.", "UppASD, classical Heisenberg Monte Carlo temperature scan with the model's ground state and spin waves (2 spins and 20 couplings per cell, supercells of some thousands of spins): 22 s on 16 vCPUs (AMD EPYC).", "Together these used 45 vCPU-minutes."]}}